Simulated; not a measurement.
{"series": "CH2CH(CH)O* → CH2CHO* + CH*, on the clean faces of conductors", "what_changes": "the face", "about": "These values are gathered from the members' own records, and the series may have further members that aren't given here. A pair of members is compared in the methods that have both. The methods disagree on it if two put it in opposite orders, each by more than any stated margin, and it's otherwise too close to tell if one is within that margin. Signs are counted likewise. A percentage is null where the mean size is within the margin. Agreement between methods doesn't show that they're right.", "quantities": [{"quantity": "the reaction's energy, in eV", "methods_and_checks": ["Plane-wave PAW DFT. rev-vdW-DF2 made the structures and vibrations, from starts that learned potentials proposed, and r²SCAN+rVV10, optB88-vdW and RPBE are single points on those structures. optB88-vdW is close kin to rev-vdW-DF2, so their agreement shows little, and RPBE has no dispersion, so it binds large fragments too weakly. A star marks what is adsorbed. Each fragment is alone in its cell on a clean face, where a film that grows is crowded and rough. Energies are electronic, with no zero-point energy unless they say so. Against 9 binding energies of H, O and small molecules on Ru, Rh and Ir, derived from measurements, the mean absolute error was 0.33 eV (29% of the mean size) in rev-vdW-DF2, 0.49 (43%) in r²SCAN+rVV10, 0.33 (29%) in optB88-vdW and 0.29 (25%) in RPBE. In rev-vdW-DF2, all of them were too strong. RPBE's error is mostly that of NH₃ and two alkanes, which it binds too weakly or not at all. In rev-vdW-DF2, 7 differences between them of over 0.2 eV (0.61 on average) were 25% off, and 100% had the right sign. So rev-vdW-DF2 missed our pass mark (0.2 eV and 25%, with differences under 50% off and 85% right in sign). Trends between faces are barely tested. No measured case had a halogen, a precursor or a large ligand, or was on Mo or a compound."], "members": [{"member": "Ir(111)", "rev-vdW-DF2": -1.12, "r²SCAN+rVV10": -1.27, "optB88-vdW": -1.02, "RPBE": -1.08}, {"member": "Pt(111)", "rev-vdW-DF2": -1.22, "r²SCAN+rVV10": -1.31, "optB88-vdW": -1.21, "RPBE": -1.37}], "agreement": {"margin": 0.05, "all methods but RPBE": {"on_each_member's_sign": {"agree": 2, "disagree": 0}, "on_each_pair's_order": {"agree": 0, "disagree": 0, "too_close_to_tell": 1}}, "all methods": {"on_each_member's_sign": {"agree": 2, "disagree": 0}, "on_each_pair's_order": {"agree": 0, "disagree": 0, "too_close_to_tell": 1}}, "r²SCAN+rVV10 against rev-vdW-DF2": {"on_each_member's_sign": {"agree": 2, "disagree": 0}, "on_each_pair's_order": {"agree": 0, "disagree": 0, "too_close_to_tell": 1}, "mean_difference": -0.12, "mean_absolute_difference_as_percent_of_the_mean_size": 10.3, "mean_absolute_difference_in_changes_between_members_as_percent_of_their_mean_size": 60.0}, "optB88-vdW against rev-vdW-DF2": {"on_each_member's_sign": {"agree": 2, "disagree": 0}, "on_each_pair's_order": {"agree": 1, "disagree": 0}, "mean_difference": 0.055, "mean_absolute_difference_as_percent_of_the_mean_size": 4.7, "mean_absolute_difference_in_changes_between_members_as_percent_of_their_mean_size": 90.0}, "RPBE against rev-vdW-DF2": {"on_each_member's_sign": {"agree": 2, "disagree": 0}, "on_each_pair's_order": {"agree": 1, "disagree": 0}, "mean_difference": -0.055, "mean_absolute_difference_as_percent_of_the_mean_size": 8.1, "mean_absolute_difference_in_changes_between_members_as_percent_of_their_mean_size": 190.0}}}, {"quantity": "the barrier, as the rise from the reactants to the highest of them, the top and the products, in eV", "methods_and_checks": ["Plane-wave PAW DFT. rev-vdW-DF2 made the structures and vibrations, from starts that learned potentials proposed, and r²SCAN+rVV10, optB88-vdW and RPBE are single points on those structures. optB88-vdW is close kin to rev-vdW-DF2, so their agreement shows little, and RPBE has no dispersion, so it binds large fragments too weakly. A star marks what is adsorbed. Each fragment is alone in its cell on a clean face, where a film that grows is crowded and rough. Energies are electronic, with no zero-point energy unless they say so. Against 15 barriers of small molecules on Ru, Rh, Ir and NiAl, derived from measurements (three are those of functionals that match molecular beams, one of them RPBE), the mean absolute error was 0.41 eV (46% of the mean size) in rev-vdW-DF2, 0.50 (55%) in r²SCAN+rVV10, 0.35 (39%) in optB88-vdW and 0.16 (18%) in RPBE. On average rev-vdW-DF2 put the 7 from the gas 0.56 eV (77%) too low, the 5 splittings on the surface 0.29 eV (31%) too low and the 3 recombinations 0.28 eV (22%) too high. In rev-vdW-DF2, 29 differences between them of over 0.2 eV (0.87 on average) were 58% off, and 86% had the right sign. So rev-vdW-DF2 missed our pass mark (0.2 eV and 25%, with differences under 50% off and 85% right in sign). RPBE met it. Trends between faces are barely tested. No measured case had a halogen, a precursor or a large ligand, or was on Mo or a silicide."], "members": [{"member": "Ir(111)", "rev-vdW-DF2": 0.36, "r²SCAN+rVV10": 0.37, "optB88-vdW": 0.45, "RPBE": 0.43}, {"member": "Pt(111)", "rev-vdW-DF2": 0.52, "r²SCAN+rVV10": 0.53, "optB88-vdW": 0.59, "RPBE": 0.56}], "agreement": {"margin": 0.05, "all methods but RPBE": {"on_each_member's_sign": {"agree": 2, "disagree": 0}, "on_each_pair's_order": {"agree": 1, "disagree": 0}}, "all methods": {"on_each_member's_sign": {"agree": 2, "disagree": 0}, "on_each_pair's_order": {"agree": 1, "disagree": 0}}, "r²SCAN+rVV10 against rev-vdW-DF2": {"on_each_member's_sign": {"agree": 2, "disagree": 0}, "on_each_pair's_order": {"agree": 1, "disagree": 0}, "mean_difference": 0.01, "mean_absolute_difference_as_percent_of_the_mean_size": 2.3, "mean_absolute_difference_in_changes_between_members_as_percent_of_their_mean_size": 0.0}, "optB88-vdW against rev-vdW-DF2": {"on_each_member's_sign": {"agree": 2, "disagree": 0}, "on_each_pair's_order": {"agree": 1, "disagree": 0}, "mean_difference": 0.08, "mean_absolute_difference_as_percent_of_the_mean_size": 18.2, "mean_absolute_difference_in_changes_between_members_as_percent_of_their_mean_size": 12.5}, "RPBE against rev-vdW-DF2": {"on_each_member's_sign": {"agree": 2, "disagree": 0}, "on_each_pair's_order": {"agree": 1, "disagree": 0}, "mean_difference": 0.055, "mean_absolute_difference_as_percent_of_the_mean_size": 12.5, "mean_absolute_difference_in_changes_between_members_as_percent_of_their_mean_size": 18.7}}}]}